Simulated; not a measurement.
{"material": "LaGe on InP(110)", "family": "metallic compounds on III–V and II–VI semiconductors", "design": {"semiconductor": "InP", "face": "(110)", "contact": "LaGe"}, "name": "LaGe on InP(110)", "semiconductor": "InP", "semiconductor_face": "(110)", "contact": "LaGe", "contact_structure": "relaxed from COD 7222537", "contact_space_group": "Cmcm", "spin": "none, so any magnetic order is left out", "terminating_element": null, "segregated_element": null, "method": "Periodic cells of alternating semiconductor and contact, each with two interfaces and its own orientation of the contact, which takes the strain. The learned potential PET-MAD chose each cell's endings and arrangement. Our DFT code then relaxed all but the semiconductor's middle in r²SCAN (PAW, 480 eV). A barrier joins r²SCAN's Fermi level to the bulk's HSE06 band edges through the electrostatic potential in that middle, with spin–orbit coupling in the valence edge. It and the interface energy are means of the cell's two interfaces. The interface energy is against the bulk semiconductor and the strained contact, whose strain energy is the learned potential's, at the chemical potentials given, and against the pure element for any added atoms. A relaxation has settled once its forces are under 0.12 eV/Å and the next step promises under 0.03 eV, or once they are under 0.35 eV/Å and two steps have gained under 0.03 eV.", "check_against_measurements": {"summary": "This method failed its comparison with measurements on such contacts. Against 47 published barriers of cleanly laid contacts on III–V crystals, nearly all pure metals and two on an antimony-covered face, it was 0.30 eV off (root mean square), and 0.19 eV too low on average. The difference between two contacts on one crystal was 0.22 eV off, which is worse than the 0.17 eV of predicting none, though the difference between two semiconductors under one metal did beat that. These compounds, the ordered alloys and interface energies are unchecked. So these values are this method's, and aren't known to be a real contact's.", "properties": {}}, "notes": ["every interface is clean and at 0 K; the search lets the outer 3 to 4 Å of each crystal mix, which for a reactive metal can take up most or all of the contact, as that may be only 11 Å thick", "the search is short and can miss the lowest arrangement, and the barriers have no image lowering or band bending", "the k-mesh is shifted to leave out the zone's centre, so states at a band's very edge aren't sampled; a negative barrier means that the Fermi level lies in the band, and its size is rough", "VASP supplied the band edges' small steps from the k-mesh to the true extrema, and the spin–orbit shift"], "caution": "Some of these results are doubtful; see the notes after them.", "electron_barrier_eV": 0.19, "hole_barrier_eV": 1.15, "hse06_band_gap_eV": 1.34, "interface_energy_J_per_m2": -0.37, "values_are": "means over the cells", "cells_without_a_result": 0, "barrier_standard_error_eV": 0.12, "barrier_standard_error_is": "from the difference between a cell's two interfaces", "chemical_potentials_against_the_elements_eV": {"In": -0.38, "P": -0.38, "La": -0.95, "Ge": -0.95}, "cells": [{"contact_face": "(010)", "contact_strains_percent": [5.2, 0.6], "area_angstrom2": 98.6, "formula": "Ge24In47La32P49", "electron_barrier_eV": 0.28, "hole_barrier_eV": 1.06, "interface_energy_J_per_m2": -0.58, "k_mesh": [4, 2, 1], "largest_force_eV_per_angstrom": 0.03, "relaxation_settled": true, "thickest_mixed_layer_angstrom": 5.0, "contact_atoms": 56, "contact_atoms_over_3.6_angstrom_from_the_semiconductors": 30, "structure_from_the_learned_potential": {"lattice_angstrom": [[8.349, 0.0, 0.0], [0.0, 11.807, 0.0], [-0.486, -2.253, 41.129]], "species": ["La", "La", "La", "Ge", "Ge", "Ge", "Ge", "Ge", "Ge", "In", "La", "La", "P", "La", "P", "La", "P", "P", "La", "P", "La", "In", "In", "In", "P", "In", "In", "P", "P", "La", "P", "In", "In", "In", "P", "In", "P", "In", "P", "In", "P", "In", "In", "In", "In", "P", "P", "P", "P", "In", "In", "In", "In", "P", "P", "P", "P", "In", "In", "In", "In", "P", "P", "P", "P", "In", "In", "In", "In", "P", "P", "P", "P", "In", "In", "In", "In", "P", "P", "P", "P", "In", "In", "In", "In", "P", "P", "P", "P", "In", "P", "In", "In", "P", "In", "P", "P", "In", "P", "P", "In", "In", "P", "P", "In", "La", "In", "In", "La", "P", "In", "P", "La", "P", "La", "La", "P", "La", "La", "Ge", "La", "Ge", "Ge", "Ge", "Ge", "Ge", "La", "La", "La", "La", "La", "Ge", "Ge", "Ge", "Ge", "Ge", "Ge", "La", "La", "La", "La", "La", "La", "Ge", "Ge", "Ge", "Ge", "Ge", "Ge", "La", "La", "La"], "cartesian_positions_angstrom": [[2.734, 8.774, -16.778], [0.142, 0.944, -16.686], [5.794, 4.669, -16.545], [3.183, 0.274, -16.542], [8.033, 9.366, -16.418], [5.382, 1.563, -16.386], [0.572, 4.098, -16.322], [5.995, 7.82, -16.291], [2.652, 5.602, -16.196], [4.129, 10.489, -14.519], [0.025, 6.626, -14.41], [3.034, 2.86, -14.28], [0.804, 1.003, -13.905], [4.243, 7.181, -13.613], [1.866, 9.079, -13.599], [7.283, 10.533, -13.58], [5.717, 4.641, -13.506], [4.794, 0.767, -13.19], [7.477, 2.553, -12.292], [6.782, 7.97, -12.109], [2.109, 11.385, -11.688], [1.78, 4.98, -11.566], [1.143, 7.887, -11.366], [6.106, 5.665, -11.118], [7.698, 11.736, -10.806], [5.188, 0.641, -10.688], [2.534, 2.479, -9.917], [8.007, 4.525, -9.756], [4.081, 4.781, -9.592], [6.71, 9.342, -9.575], [4.04, 10.458, -9.427], [5.962, 2.915, -9.155], [1.672, 9.341, -8.89], [0.253, 11.675, -7.455], [2.155, 1.611, -7.409], [8.266, 5.876, -7.364], [6.255, 7.433, -7.348], [4.175, 5.971, -7.302], [2.037, 7.376, -7.293], [4.187, 0.059, -7.227], [6.402, 1.363, -7.202], [2.087, 2.952, -5.218], [2.087, 8.855, -5.218], [6.262, 2.952, -5.218], [6.262, 8.855, -5.218], [0.0, 10.331, -5.218], [0.0, 4.428, -5.218], [4.174, 10.331, -5.218], [4.174, 4.428, -5.218], [4.174, 5.904, -3.131], [4.174, 0.0, -3.131], [0.0, 5.904, -3.131], [0.0, 0.0, -3.131], [2.087, 1.476, -3.131], [2.087, 7.38, -3.131], [6.262, 1.476, -3.131], [6.262, 7.38, -3.131], [6.262, 8.855, -1.044], [6.262, 2.952, -1.044], [2.087, 8.855, -1.044], [2.087, 2.952, -1.044], [4.174, 4.428, -1.044], [4.174, 10.331, -1.044], [0.0, 4.428, -1.044], [0.0, 10.331, -1.044], [0.0, 0.0, 1.044], [0.0, 5.904, 1.044], [4.174, 0.0, 1.044], [4.174, 5.904, 1.044], [6.262, 7.38, 1.044], [6.262, 1.476, 1.044], [2.087, 7.38, 1.044], [2.087, 1.476, 1.044], [2.087, 2.952, 3.131], [2.087, 8.855, 3.131], [6.262, 2.952, 3.131], [6.262, 8.855, 3.131], [0.0, 10.331, 3.131], [0.0, 4.428, 3.131], [4.174, 10.331, 3.131], [4.174, 4.428, 3.131], [4.174, 5.904, 5.218], [4.174, 0.0, 5.218], [0.0, 5.904, 5.218], [0.0, 0.0, 5.218], [2.087, 1.476, 5.218], [2.087, 7.38, 5.218], [6.262, 1.476, 5.218], [6.262, 7.38, 5.218], [6.254, 9.0, 7.187], [4.167, 4.311, 7.191], [2.037, 8.845, 7.305], [2.046, 2.839, 7.308], [0.003, 10.434, 7.359], [6.341, 2.894, 7.362], [4.127, 10.384, 7.362], [0.013, 4.47, 7.469], [4.338, 5.925, 9.1], [1.91, 7.277, 9.333], [6.047, 7.771, 9.362], [4.35, 0.017, 9.494], [0.06, 11.79, 9.585], [2.222, 1.465, 9.561], [6.318, 1.652, 9.638], [7.767, 5.986, 9.7], [1.886, 4.241, 10.441], [1.311, 9.266, 10.976], [5.338, 3.897, 11.091], [4.205, 8.013, 11.64], [4.781, 10.91, 12.055], [7.174, 9.961, 12.266], [1.948, 6.386, 12.501], [2.133, 0.305, 12.538], [0.949, 2.821, 12.946], [6.413, 1.489, 13.013], [7.738, 5.191, 13.185], [6.282, 7.748, 13.724], [3.499, 4.438, 13.936], [0.938, 8.403, 14.232], [7.869, 11.312, 14.721], [4.785, 9.894, 15.246], [4.102, 1.649, 15.491], [6.139, 3.432, 15.569], [1.809, 11.072, 15.693], [3.379, 7.098, 15.825], [1.224, 5.674, 15.9], [0.906, 2.426, 15.894], [6.515, 6.458, 16.368], [3.749, 4.454, 17.584], [6.506, 0.632, 17.325], [1.155, 8.538, 17.628], [1.309, 11.702, 18.152], [4.118, 7.652, 18.279], [6.853, 3.697, 18.18], [3.514, 1.387, 18.188], [6.294, 9.204, 18.107], [0.675, 5.287, 18.367], [1.02, 2.521, 19.798], [3.856, 10.452, 19.694], [6.551, 6.489, 19.874], [5.202, 2.532, 20.644], [7.962, 10.419, 20.581], [2.428, 6.478, 20.68], [2.722, 3.749, 22.321], [5.491, 11.602, 22.207], [8.24, 7.676, 22.222], [4.888, 5.256, 22.298], [7.707, 1.35, 22.25], [2.156, 9.246, 22.133], [2.436, 0.632, 22.929], [5.197, 8.434, 23.104], [7.982, 4.474, 22.895]]}, "structure_relaxed_in_r2scan": {"lattice_angstrom": [[8.349, 0.0, 0.0], [0.0, 11.807, 0.0], [-0.48, -2.272, 41.155]], "species": ["La", "La", "La", "Ge", "Ge", "Ge", "Ge", "Ge", "Ge", "In", "La", "La", "P", "La", "P", "La", "P", "P", "La", "P", "La", "In", "In", "In", "P", "In", "In", "P", "P", "La", "P", "In", "In", "In", "P", "In", "P", "In", "P", "In", "P", "In", "In", "In", "In", "P", "P", "P", "P", "In", "In", "In", "In", "P", "P", "P", "P", "In", "In", "In", "In", "P", "P", "P", "P", "In", "In", "In", "In", "P", "P", "P", "P", "In", "In", "In", "In", "P", "P", "P", "P", "In", "In", "In", "In", "P", "P", "P", "P", "In", "P", "In", "In", "P", "In", "P", "P", "In", "P", "P", "In", "In", "P", "P", "In", "La", "In", "In", "La", "P", "In", "P", "La", "P", "La", "La", "P", "La", "La", "Ge", "La", "Ge", "Ge", "Ge", "Ge", "Ge", "La", "La", "La", "La", "La", "Ge", "Ge", "Ge", "Ge", "Ge", "Ge", "La", "La", "La", "La", "La", "La", "Ge", "Ge", "Ge", "Ge", "Ge", "Ge", "La", "La", "La"], "cartesian_positions_angstrom": [[2.689, 8.812, -16.774], [0.127, 0.964, -16.711], [5.756, 4.717, -16.609], [3.178, 0.328, -16.543], [8.004, 9.406, -16.39], [5.375, 1.611, -16.429], [0.554, 4.102, -16.294], [5.979, 7.895, -16.324], [2.611, 5.608, -16.207], [4.215, 10.546, -14.572], [-0.006, 6.684, -14.486], [3.051, 2.882, -14.334], [0.829, 0.991, -13.921], [4.263, 7.262, -13.708], [1.87, 9.05, -13.605], [7.33, 10.54, -13.546], [5.721, 4.718, -13.547], [4.787, 0.806, -13.134], [7.413, 2.541, -12.408], [6.797, 7.976, -12.055], [2.167, 11.373, -11.748], [1.787, 4.943, -11.56], [1.149, 7.825, -11.348], [6.067, 5.667, -11.108], [7.772, 11.746, -10.816], [5.259, 0.622, -10.654], [2.505, 2.421, -9.887], [7.995, 4.512, -9.769], [4.07, 4.767, -9.607], [6.743, 9.388, -9.529], [4.064, 10.46, -9.428], [5.964, 2.918, -9.171], [1.69, 9.357, -8.917], [0.265, 11.649, -7.474], [2.143, 1.601, -7.384], [8.262, 5.88, -7.365], [6.246, 7.429, -7.358], [4.162, 5.973, -7.311], [2.034, 7.378, -7.301], [4.184, 0.068, -7.23], [6.404, 1.368, -7.206], [2.087, 2.952, -5.218], [2.087, 8.855, -5.218], [6.262, 2.952, -5.218], [6.262, 8.855, -5.218], [0.0, 10.331, -5.218], [0.0, 4.428, -5.218], [4.174, 10.331, -5.218], [4.174, 4.428, -5.218], [4.174, 5.904, -3.131], [4.174, 0.0, -3.131], [0.0, 5.904, -3.131], [0.0, 0.0, -3.131], [2.087, 1.476, -3.131], [2.087, 7.38, -3.131], [6.262, 1.476, -3.131], [6.262, 7.38, -3.131], [6.262, 8.855, -1.044], [6.262, 2.952, -1.044], [2.087, 8.855, -1.044], [2.087, 2.952, -1.044], [4.174, 4.428, -1.044], [4.174, 10.331, -1.044], [0.0, 4.428, -1.044], [0.0, 10.331, -1.044], [0.0, 0.0, 1.044], [0.0, 5.904, 1.044], [4.174, 0.0, 1.044], [4.174, 5.904, 1.044], [6.262, 7.38, 1.044], [6.262, 1.476, 1.044], [2.087, 7.38, 1.044], [2.087, 1.476, 1.044], [2.087, 2.952, 3.131], [2.087, 8.855, 3.131], [6.262, 2.952, 3.131], [6.262, 8.855, 3.131], [0.0, 10.331, 3.131], [0.0, 4.428, 3.131], [4.174, 10.331, 3.131], [4.174, 4.428, 3.131], [4.174, 5.904, 5.218], [4.174, 0.0, 5.218], [0.0, 5.904, 5.218], [0.0, 0.0, 5.218], [2.087, 1.476, 5.218], [2.087, 7.38, 5.218], [6.262, 1.476, 5.218], [6.262, 7.38, 5.218], [6.268, 8.978, 7.209], [4.213, 4.332, 7.191], [2.066, 8.835, 7.322], [2.082, 2.875, 7.287], [0.018, 10.416, 7.337], [6.383, 2.907, 7.362], [4.147, 10.379, 7.347], [0.044, 4.494, 7.452], [4.379, 5.891, 9.159], [1.972, 7.338, 9.394], [6.069, 7.784, 9.414], [4.394, 0.06, 9.452], [0.107, 11.78, 9.569], [2.234, 1.472, 9.515], [6.361, 1.675, 9.651], [7.846, 6.032, 9.719], [1.862, 4.187, 10.45], [1.283, 9.422, 11.006], [5.173, 3.776, 11.153], [4.14, 8.052, 11.629], [4.787, 10.91, 12.058], [7.122, 9.867, 12.238], [1.923, 6.372, 12.509], [2.276, 0.464, 12.598], [0.897, 2.876, 12.992], [6.448, 1.497, 13.0], [7.673, 5.259, 13.113], [6.208, 7.744, 13.792], [3.498, 4.434, 13.913], [0.914, 8.436, 14.191], [7.856, 11.303, 14.713], [4.742, 9.893, 15.301], [4.096, 1.649, 15.507], [6.107, 3.416, 15.579], [1.764, 11.137, 15.706], [3.331, 7.138, 15.819], [1.188, 5.706, 15.852], [0.856, 2.498, 15.938], [6.478, 6.428, 16.365], [3.704, 4.444, 17.564], [6.517, 0.584, 17.338], [1.083, 8.549, 17.635], [1.301, 11.719, 18.184], [4.092, 7.638, 18.27], [6.836, 3.682, 18.198], [3.497, 1.386, 18.19], [6.253, 9.213, 18.152], [0.613, 5.252, 18.292], [1.018, 2.542, 19.866], [3.808, 10.448, 19.712], [6.536, 6.473, 19.912], [5.187, 2.54, 20.624], [7.964, 10.404, 20.58], [2.378, 6.465, 20.672], [2.725, 3.753, 22.336], [5.502, 11.592, 22.216], [8.22, 7.672, 22.258], [4.843, 5.261, 22.3], [7.653, 1.344, 22.288], [2.127, 9.222, 22.177], [2.418, 0.627, 22.903], [5.165, 8.438, 23.075], [7.955, 4.478, 22.896]]}}, {"contact_face": "(130)", "contact_strains_percent": [6.7, 4.7], "area_angstrom2": 73.9, "formula": "Ge16In38La21P39", "electron_barrier_eV": 0.21, "hole_barrier_eV": 1.13, "interface_energy_J_per_m2": -0.35, "rough_electron_barriers_at_the_semiconductors_upper_and_lower_faces_from_the_field_in_its_middle_eV": [-0.15, 0.56], "k_mesh": [4, 4, 1], "largest_force_eV_per_angstrom": 0.109, "relaxation_settled": true, "thickest_mixed_layer_angstrom": 3.2, "contact_atoms": 37, "contact_atoms_over_3.6_angstrom_from_the_semiconductors": 20, "structure_from_the_learned_potential": {"lattice_angstrom": [[4.174, 5.904, 0.0], [-8.349, 5.904, 0.0], [2.194, 0.281, 41.338]], "species": ["Ge", "Ge", "La", "La", "P", "Ge", "La", "Ge", "La", "P", "La", "P", "In", "La", "In", "P", "In", "P", "In", "In", "P", "P", "In", "In", "In", "P", "P", "In", "In", "In", "P", "P", "P", "In", "In", "In", "P", "P", "P", "In", "In", "In", "P", "P", "P", "In", "In", "In", "P", "P", "P", "In", "In", "In", "P", "P", "P", "In", "In", "In", "P", "P", "P", "In", "In", "P", "P", "In", "P", "P", "In", "P", "In", "In", "P", "In", "P", "P", "In", "In", "P", "La", "In", "In", "P", "La", "In", "P", "La", "P", "La", "Ge", "La", "Ge", "La", "Ge", "Ge", "La", "La", "Ge", "Ge", "La", "La", "Ge", "Ge", "La", "La", "Ge", "Ge", "La", "La", "Ge", "Ge", "La"], "cartesian_positions_angstrom": [[-0.066, 5.121, -15.608], [-1.062, 2.781, -15.512], [-6.279, 8.012, -15.188], [-3.023, 5.745, -15.241], [1.965, 5.234, -14.557], [-6.151, 4.994, -14.192], [0.395, 8.016, -14.173], [-2.842, 8.547, -14.135], [-0.274, 4.113, -12.572], [-3.003, 4.731, -12.581], [-4.588, 10.473, -12.451], [-6.429, 8.235, -12.003], [-2.01, 7.142, -11.882], [-5.262, 5.766, -11.296], [0.983, 6.712, -11.122], [-4.038, 10.505, -9.558], [2.1, 3.172, -9.512], [-0.026, 4.605, -9.51], [-2.126, 2.909, -9.392], [-2.211, 8.655, -9.391], [-4.263, 4.223, -9.159], [-6.259, 7.474, -7.442], [-8.307, 5.908, -7.332], [-0.006, 5.934, -7.292], [-4.256, 5.88, -7.274], [2.138, 7.363, -7.271], [-2.155, 7.306, -7.249], [-2.087, 8.855, -5.218], [-6.262, 8.855, -5.218], [-2.087, 2.952, -5.218], [-4.174, 4.428, -5.218], [-4.174, 10.331, -5.218], [0.0, 4.428, -5.218], [-4.174, 5.904, -3.131], [-4.174, 11.807, -3.131], [0.0, 5.904, -3.131], [-2.087, 7.38, -3.131], [-6.262, 7.38, -3.131], [2.087, 7.38, -3.131], [-2.087, 8.855, -1.044], [-6.262, 8.855, -1.044], [-2.087, 2.952, -1.044], [-4.174, 4.428, -1.044], [-4.174, 10.331, -1.044], [0.0, 4.428, -1.044], [-4.174, 5.904, 1.044], [-8.349, 5.904, 1.044], [0.0, 5.904, 1.044], [-2.087, 7.38, 1.044], [-6.262, 7.38, 1.044], [2.087, 7.38, 1.044], [-2.087, 8.855, 3.131], [-6.262, 8.855, 3.131], [-2.087, 2.952, 3.131], [-4.174, 4.428, 3.131], [-4.174, 10.331, 3.131], [0.0, 4.428, 3.131], [-4.174, 5.904, 5.218], [-8.349, 5.904, 5.218], [0.0, 5.904, 5.218], [-2.087, 7.38, 5.218], [-6.262, 7.38, 5.218], [2.087, 7.38, 5.218], [2.095, 3.025, 7.196], [-2.126, 2.942, 7.285], [-0.045, 4.419, 7.302], [-4.146, 10.334, 7.318], [-2.079, 8.822, 7.355], [-4.176, 4.428, 7.364], [-6.216, 7.386, 9.186], [-0.004, 0.12, 9.308], [2.004, 7.36, 9.362], [0.01, 5.792, 9.421], [-4.187, 5.898, 9.442], [-2.069, 7.405, 9.664], [-6.067, 8.848, 11.207], [0.033, 4.11, 11.432], [-4.297, 10.654, 11.487], [-2.295, 9.186, 11.657], [-2.213, 2.55, 11.671], [-4.313, 4.702, 11.8], [-1.788, 5.919, 12.605], [-5.141, 7.047, 13.096], [3.542, 5.524, 14.034], [-2.849, 8.055, 14.124], [0.46, 3.08, 14.247], [1.298, 7.358, 14.323], [-2.115, 4.111, 14.904], [-4.977, 4.12, 15.018], [-6.669, 6.422, 15.073], [-4.616, 8.591, 16.351], [2.125, 5.458, 16.679], [-1.207, 6.291, 16.648], [0.712, 3.384, 17.196], [-2.401, 2.824, 17.587], [-1.642, 9.222, 17.945], [-4.092, 5.792, 17.973], [-7.37, 6.297, 18.013], [1.185, 4.862, 19.616], [-2.194, 5.186, 19.69], [-0.411, 7.678, 19.698], [-3.754, 8.165, 20.113], [-5.171, 4.72, 20.876], [-4.29, 11.408, 20.842], [-6.927, 7.583, 20.911], [-1.61, 2.33, 21.326], [-1.302, 6.428, 22.432], [-4.314, 6.918, 23.228], [-2.854, 9.052, 23.278], [2.181, 3.913, 22.943], [-7.558, 6.317, 24.068], [1.521, 7.076, 23.941], [-0.876, 3.516, 24.14], [-4.142, 3.988, 24.458]]}, "structure_relaxed_in_r2scan": {"lattice_angstrom": [[4.174, 5.904, 0.0], [-8.349, 5.904, 0.0], [1.978, 0.366, 41.38]], "species": ["Ge", "Ge", "La", "La", "P", "Ge", "La", "Ge", "La", "P", "La", "P", "In", "La", "In", "P", "In", "P", "In", "In", "P", "P", "In", "In", "In", "P", "P", "In", "In", "In", "P", "P", "P", "In", "In", "In", "P", "P", "P", "In", "In", "In", "P", "P", "P", "In", "In", "In", "P", "P", "P", "In", "In", "In", "P", "P", "P", "In", "In", "In", "P", "P", "P", "In", "In", "P", "P", "In", "P", "P", "In", "P", "In", "In", "P", "In", "P", "P", "In", "In", "P", "La", "In", "In", "P", "La", "In", "P", "La", "P", "La", "Ge", "La", "Ge", "La", "Ge", "Ge", "La", "La", "Ge", "Ge", "La", "La", "Ge", "Ge", "La", "La", "Ge", "Ge", "La", "La", "Ge", "Ge", "La"], "cartesian_positions_angstrom": [[-0.071, 5.16, -15.599], [-1.052, 2.815, -15.545], [-6.299, 8.077, -15.244], [-2.998, 5.799, -15.195], [1.976, 5.171, -14.606], [-6.224, 5.095, -14.305], [0.42, 8.012, -14.156], [-2.782, 8.607, -14.149], [-0.218, 4.11, -12.583], [-2.964, 4.756, -12.578], [-4.608, 10.476, -12.446], [-6.391, 8.211, -12.018], [-1.972, 7.153, -11.878], [-5.326, 5.69, -11.372], [1.018, 6.68, -11.122], [-4.064, 10.504, -9.547], [2.078, 3.158, -9.505], [-0.052, 4.592, -9.512], [-2.163, 2.902, -9.441], [-2.244, 8.632, -9.393], [-4.295, 4.237, -9.183], [-6.265, 7.471, -7.415], [-8.319, 5.915, -7.34], [-0.008, 5.923, -7.303], [-4.262, 5.87, -7.29], [2.117, 7.374, -7.277], [-2.158, 7.301, -7.236], [-2.087, 8.855, -5.218], [-6.262, 8.855, -5.218], [-2.087, 2.952, -5.218], [-4.174, 4.428, -5.218], [-4.174, 10.331, -5.218], [0.0, 4.428, -5.218], [-4.174, 5.904, -3.131], [-4.174, 11.807, -3.131], [0.0, 5.904, -3.131], [-2.087, 7.38, -3.131], [-6.262, 7.38, -3.131], [2.087, 7.38, -3.131], [-2.087, 8.855, -1.044], [-6.262, 8.855, -1.044], [-2.087, 2.952, -1.044], [-4.174, 4.428, -1.044], [-4.174, 10.331, -1.044], [0.0, 4.428, -1.044], [-4.174, 5.904, 1.044], [-8.349, 5.904, 1.044], [0.0, 5.904, 1.044], [-2.087, 7.38, 1.044], [-6.262, 7.38, 1.044], [2.087, 7.38, 1.044], [-2.087, 8.855, 3.131], [-6.262, 8.855, 3.131], [-2.087, 2.952, 3.131], [-4.174, 4.428, 3.131], [-4.174, 10.331, 3.131], [0.0, 4.428, 3.131], [-4.174, 5.904, 5.218], [-8.349, 5.904, 5.218], [0.0, 5.904, 5.218], [-2.087, 7.38, 5.218], [-6.262, 7.38, 5.218], [2.087, 7.38, 5.218], [2.112, 3.032, 7.2], [-2.117, 2.943, 7.283], [-0.037, 4.417, 7.286], [-4.121, 10.335, 7.299], [-2.062, 8.805, 7.385], [-4.17, 4.439, 7.364], [-6.194, 7.413, 9.187], [0.033, 0.11, 9.299], [2.042, 7.349, 9.317], [0.045, 5.781, 9.422], [-4.173, 5.909, 9.471], [-2.038, 7.408, 9.682], [-6.031, 8.924, 11.183], [0.038, 4.1, 11.43], [-4.284, 10.74, 11.52], [-2.304, 9.241, 11.644], [-2.234, 2.448, 11.692], [-4.307, 4.746, 11.828], [-1.756, 5.902, 12.61], [-5.13, 7.07, 13.058], [3.598, 5.398, 14.236], [-2.812, 8.042, 14.089], [0.524, 3.103, 14.249], [1.366, 7.304, 14.353], [-2.094, 4.059, 14.899], [-4.949, 4.137, 15.048], [-6.58, 6.493, 15.108], [-4.547, 8.542, 16.389], [2.203, 5.43, 16.944], [-1.117, 6.206, 16.702], [0.749, 3.392, 17.247], [-2.387, 2.784, 17.611], [-1.563, 9.189, 17.952], [-4.043, 5.688, 18.003], [-7.323, 6.243, 18.056], [1.248, 4.765, 19.77], [-2.142, 5.124, 19.749], [-0.416, 7.583, 19.719], [-3.731, 8.136, 20.05], [-5.081, 4.632, 20.905], [-4.168, 11.302, 20.978], [-6.774, 7.483, 21.056], [-1.615, 2.341, 21.277], [-1.425, 6.478, 22.469], [-4.624, 7.074, 23.061], [-3.044, 9.168, 23.213], [1.975, 4.066, 22.974], [-7.706, 6.437, 24.14], [1.428, 7.228, 23.941], [-1.126, 3.612, 24.131], [-4.332, 4.063, 24.447]]}}, {"contact_face": "(001)", "contact_strains_percent": [5.2, -1.7], "area_angstrom2": 98.6, "formula": "Ge29In46La37P49", "electron_barrier_eV": 0.08, "hole_barrier_eV": 1.26, "interface_energy_J_per_m2": -0.19, "rough_electron_barriers_at_the_semiconductors_upper_and_lower_faces_from_the_field_in_its_middle_eV": [-0.01, 0.17], "k_mesh": [4, 2, 1], "largest_force_eV_per_angstrom": 0.039, "relaxation_settled": true, "thickest_mixed_layer_angstrom": 3.2, "contact_atoms": 66, "contact_atoms_over_3.6_angstrom_from_the_semiconductors": 44, "structure_from_the_learned_potential": {"lattice_angstrom": [[4.174, 5.904, 0.0], [-12.523, 5.904, 0.0], [-4.528, -1.577, 43.319]], "species": ["Ge", "Ge", "Ge", "Ge", "P", "Ge", "In", "In", "P", "La", "La", "La", "La", "La", "P", "P", "La", "In", "P", "P", "P", "In", "P", "In", "In", "P", "P", "In", "In", "In", "P", "In", "P", "In", "In", "In", "In", "P", "P", "P", "P", "In", "In", "In", "In", "P", "P", "P", "P", "In", "In", "In", "In", "P", "P", "P", "P", "In", "In", "In", "In", "P", "P", "P", "P", "In", "In", "In", "In", "P", "P", "P", "P", "In", "In", "In", "In", "P", "P", "P", "P", "In", "P", "P", "In", "In", "P", "In", "P", "In", "P", "In", "In", "P", "P", "In", "P", "P", "In", "P", "P", "In", "In", "In", "La", "P", "P", "La", "La", "La", "La", "La", "La", "Ge", "Ge", "Ge", "Ge", "Ge", "Ge", "La", "La", "La", "La", "La", "La", "Ge", "Ge", "Ge", "Ge", "Ge", "Ge", "La", "La", "La", "La", "La", "La", "Ge", "Ge", "Ge", "Ge", "Ge", "Ge", "La", "La", "La", "La", "La", "La", "Ge", "Ge", "Ge", "Ge", "Ge", "Ge", "La", "La", "La", "La", "La", "La"], "cartesian_positions_angstrom": [[-5.751, 3.668, -14.71], [-8.89, 7.977, -14.774], [0.857, 5.681, -14.555], [-3.831, 5.138, -13.866], [-7.636, 6.489, -13.483], [-1.412, 1.495, -13.595], [-6.591, 9.215, -13.613], [-3.662, 8.221, -13.456], [0.8, 1.979, -12.814], [-1.134, 4.504, -12.373], [2.827, 4.008, -12.289], [-4.266, 2.318, -12.153], [-9.873, 5.743, -11.779], [-5.552, 6.162, -11.472], [-2.678, 7.106, -11.353], [1.035, 5.842, -10.907], [-0.478, 1.346, -10.356], [-6.076, 8.88, -9.713], [-8.144, 10.459, -9.558], [-8.231, 4.762, -9.574], [0.267, 4.371, -9.448], [-10.009, 8.528, -9.432], [-4.642, 4.454, -9.356], [-2.474, 3.346, -9.394], [-2.425, 8.702, -9.348], [-6.271, 7.532, -7.399], [-2.054, 1.563, -7.426], [0.037, 5.898, -7.328], [-8.326, 11.748, -7.286], [-8.271, 5.909, -7.295], [-2.137, 7.288, -7.275], [-4.303, 5.933, -7.248], [-10.401, 7.343, -7.229], [-6.262, 8.855, -5.218], [-6.262, 2.952, -5.218], [-10.436, 8.855, -5.218], [-2.087, 2.952, -5.218], [-8.349, 4.428, -5.218], [-4.174, 4.428, -5.218], [-8.349, 10.331, -5.218], [0.0, 4.428, -5.218], [-8.349, 5.904, -3.131], [-4.174, 5.904, -3.131], [-12.524, 5.904, -3.131], [0.0, 5.904, -3.131], [-6.262, 7.38, -3.131], [-2.087, 7.38, -3.131], [-10.436, 7.38, -3.131], [-2.087, 1.476, -3.131], [-6.262, 8.855, -1.044], [-6.262, 2.952, -1.044], [-10.436, 8.855, -1.044], [-2.087, 2.952, -1.044], [-8.349, 4.428, -1.044], [-4.174, 4.428, -1.044], [-8.349, 10.331, -1.044], [0.0, 4.428, -1.044], [-8.349, 5.904, 1.044], [-4.174, 5.904, 1.044], [-12.524, 5.904, 1.044], [0.0, 5.904, 1.044], [-6.262, 7.38, 1.044], [-2.087, 7.38, 1.044], [-10.436, 7.38, 1.044], [-2.087, 1.476, 1.044], [-6.262, 8.855, 3.131], [-6.262, 2.952, 3.131], [-10.436, 8.855, 3.131], [-2.087, 2.952, 3.131], [-8.349, 4.428, 3.131], [-4.174, 4.428, 3.131], [-8.349, 10.331, 3.131], [0.0, 4.428, 3.131], [-8.349, 5.904, 5.218], [-4.174, 5.904, 5.218], [-12.524, 5.904, 5.218], [0.0, 5.904, 5.218], [-6.262, 7.38, 5.218], [-2.087, 7.38, 5.218], [-10.436, 7.38, 5.218], [-2.087, 1.476, 5.218], [-6.227, 3.017, 7.23], [-8.396, 10.269, 7.249], [-8.358, 4.395, 7.261], [-6.284, 8.857, 7.276], [2.008, 2.952, 7.296], [-4.112, 4.433, 7.32], [-2.055, 2.914, 7.34], [-0.029, 4.487, 7.438], [-4.18, 6.025, 9.309], [-10.444, 7.27, 9.296], [-8.308, 5.854, 9.32], [-8.272, 11.63, 9.344], [-6.292, 7.405, 9.342], [-2.121, 7.575, 9.365], [-0.106, 6.025, 9.545], [-2.018, 1.483, 9.533], [-8.146, 10.052, 11.542], [-6.052, 2.938, 11.595], [-4.378, 4.944, 11.603], [-8.395, 4.608, 11.644], [-10.594, 8.24, 11.631], [-2.376, 3.355, 11.741], [-6.167, 8.209, 11.792], [2.357, 5.954, 12.098], [-0.572, 5.412, 12.117], [-8.418, 6.599, 12.527], [-3.36, 6.864, 13.769], [-10.487, 5.103, 13.831], [-6.376, 5.122, 14.005], [-0.328, 3.324, 14.185], [0.297, 7.385, 14.25], [-8.955, 8.807, 14.336], [3.162, 6.01, 15.214], [-3.489, 4.184, 15.503], [-6.244, 8.021, 15.536], [-4.212, 9.51, 16.017], [-1.435, 5.624, 16.167], [-11.106, 7.527, 16.165], [-5.6, 2.702, 17.452], [-8.339, 6.549, 17.481], [1.377, 4.631, 17.444], [-1.608, 2.484, 17.439], [-4.376, 6.484, 17.451], [-7.201, 10.402, 17.417], [-1.349, 5.668, 18.793], [-4.143, 9.585, 18.757], [-11.087, 7.595, 18.767], [-3.533, 4.099, 19.483], [-6.342, 8.04, 19.486], [3.397, 6.046, 19.487], [0.656, 7.072, 20.791], [-6.306, 5.1, 20.782], [-9.092, 9.026, 20.797], [-3.318, 7.221, 20.781], [-10.278, 5.243, 20.785], [-0.517, 3.276, 20.785], [-3.556, 4.079, 22.09], [-6.349, 8.017, 22.102], [3.396, 6.063, 22.101], [-1.342, 5.643, 22.792], [-4.148, 9.574, 22.791], [-11.1, 7.619, 22.835], [-5.571, 2.662, 24.097], [-8.374, 6.598, 24.125], [1.386, 4.635, 24.134], [-1.61, 2.544, 24.149], [-4.369, 6.428, 24.091], [-7.167, 10.398, 24.104], [-1.335, 5.661, 25.418], [-4.163, 9.542, 25.389], [-11.107, 7.647, 25.509], [-3.569, 4.061, 26.154], [-6.341, 7.983, 26.041], [3.43, 6.079, 26.054], [0.523, 7.086, 27.629], [-6.324, 5.05, 27.39], [-8.992, 9.086, 27.507], [-3.29, 7.181, 27.447], [-10.254, 5.161, 27.564], [-0.58, 3.492, 27.623]]}, "structure_relaxed_in_r2scan": {"lattice_angstrom": [[4.174, 5.904, 0.0], [-12.523, 5.904, 0.0], [-4.541, -1.535, 43.369]], "species": ["Ge", "Ge", "Ge", "Ge", "P", "Ge", "In", "In", "P", "La", "La", "La", "La", "La", "P", "P", "La", "In", "P", "P", "P", "In", "P", "In", "In", "P", "P", "In", "In", "In", "P", "In", "P", "In", "In", "In", "In", "P", "P", "P", "P", "In", "In", "In", "In", "P", "P", "P", "P", "In", "In", "In", "In", "P", "P", "P", "P", "In", "In", "In", "In", "P", "P", "P", "P", "In", "In", "In", "In", "P", "P", "P", "P", "In", "In", "In", "In", "P", "P", "P", "P", "In", "P", "P", "In", "In", "P", "In", "P", "In", "P", "In", "In", "P", "P", "In", "P", "P", "In", "P", "P", "In", "In", "In", "La", "P", "P", "La", "La", "La", "La", "La", "La", "Ge", "Ge", "Ge", "Ge", "Ge", "Ge", "La", "La", "La", "La", "La", "La", "Ge", "Ge", "Ge", "Ge", "Ge", "Ge", "La", "La", "La", "La", "La", "La", "Ge", "Ge", "Ge", "Ge", "Ge", "Ge", "La", "La", "La", "La", "La", "La", "Ge", "Ge", "Ge", "Ge", "Ge", "Ge", "La", "La", "La", "La", "La", "La"], "cartesian_positions_angstrom": [[-5.747, 3.664, -14.77], [-8.953, 7.846, -14.737], [0.782, 5.605, -14.636], [-3.796, 5.088, -13.901], [-7.556, 6.438, -13.493], [-1.286, 1.316, -13.616], [-6.641, 9.145, -13.597], [-3.664, 8.236, -13.527], [0.802, 2.208, -12.756], [-1.145, 4.492, -12.334], [2.801, 4.14, -12.273], [-4.237, 2.291, -12.257], [-9.883, 5.856, -11.892], [-5.522, 6.208, -11.46], [-2.659, 7.17, -11.402], [1.001, 5.883, -10.847], [-0.44, 1.332, -10.378], [-6.084, 8.914, -9.716], [-8.192, 10.44, -9.536], [-8.252, 4.815, -9.634], [0.283, 4.36, -9.437], [-9.983, 8.486, -9.441], [-4.631, 4.483, -9.337], [-2.531, 3.255, -9.446], [-2.439, 8.755, -9.367], [-6.279, 7.546, -7.373], [-2.073, 1.564, -7.415], [0.027, 5.888, -7.352], [-8.337, 11.755, -7.288], [-8.273, 5.912, -7.325], [-2.143, 7.305, -7.29], [-4.314, 5.953, -7.244], [-10.41, 7.335, -7.218], [-6.262, 8.855, -5.218], [-6.262, 2.952, -5.218], [-10.436, 8.855, -5.218], [-2.087, 2.952, -5.218], [-8.349, 4.428, -5.218], [-4.174, 4.428, -5.218], [-8.349, 10.331, -5.218], [0.0, 4.428, -5.218], [-8.349, 5.904, -3.131], [-4.174, 5.904, -3.131], [-12.524, 5.904, -3.131], [0.0, 5.904, -3.131], [-6.262, 7.38, -3.131], [-2.087, 7.38, -3.131], [-10.436, 7.38, -3.131], [-2.087, 1.476, -3.131], [-6.262, 8.855, -1.044], [-6.262, 2.952, -1.044], [-10.436, 8.855, -1.044], [-2.087, 2.952, -1.044], [-8.349, 4.428, -1.044], [-4.174, 4.428, -1.044], [-8.349, 10.331, -1.044], [0.0, 4.428, -1.044], [-8.349, 5.904, 1.044], [-4.174, 5.904, 1.044], [-12.524, 5.904, 1.044], [0.0, 5.904, 1.044], [-6.262, 7.38, 1.044], [-2.087, 7.38, 1.044], [-10.436, 7.38, 1.044], [-2.087, 1.476, 1.044], [-6.262, 8.855, 3.131], [-6.262, 2.952, 3.131], [-10.436, 8.855, 3.131], [-2.087, 2.952, 3.131], [-8.349, 4.428, 3.131], [-4.174, 4.428, 3.131], [-8.349, 10.331, 3.131], [0.0, 4.428, 3.131], [-8.349, 5.904, 5.218], [-4.174, 5.904, 5.218], [-12.524, 5.904, 5.218], [0.0, 5.904, 5.218], [-6.262, 7.38, 5.218], [-2.087, 7.38, 5.218], [-10.436, 7.38, 5.218], [-2.087, 1.476, 5.218], [-6.231, 3.009, 7.246], [-8.39, 10.278, 7.245], [-8.36, 4.393, 7.248], [-6.282, 8.852, 7.291], [2.014, 2.959, 7.297], [-4.123, 4.437, 7.311], [-2.062, 2.914, 7.353], [-0.033, 4.487, 7.421], [-4.214, 6.029, 9.308], [-10.427, 7.288, 9.29], [-8.3, 5.855, 9.317], [-8.261, 11.653, 9.34], [-6.309, 7.434, 9.371], [-2.144, 7.57, 9.375], [-0.137, 6.023, 9.539], [-2.033, 1.478, 9.542], [-8.113, 10.104, 11.521], [-6.07, 2.942, 11.614], [-4.387, 4.918, 11.577], [-8.415, 4.67, 11.628], [-10.506, 8.33, 11.595], [-2.385, 3.336, 11.728], [-6.111, 8.206, 11.868], [2.321, 5.929, 12.11], [-0.599, 5.4, 12.098], [-8.423, 6.627, 12.549], [-3.286, 6.735, 13.719], [-10.491, 5.123, 13.838], [-6.399, 5.126, 14.019], [-0.343, 3.335, 14.189], [0.357, 7.354, 14.278], [-8.953, 8.826, 14.339], [3.252, 6.044, 15.228], [-3.462, 4.173, 15.483], [-6.238, 8.039, 15.545], [-4.159, 9.516, 16.048], [-1.396, 5.624, 16.185], [-11.107, 7.523, 16.132], [-5.564, 2.697, 17.461], [-8.324, 6.553, 17.478], [1.407, 4.63, 17.43], [-1.634, 2.469, 17.466], [-4.39, 6.47, 17.448], [-7.201, 10.382, 17.44], [-1.358, 5.631, 18.802], [-4.156, 9.557, 18.762], [-11.12, 7.559, 18.776], [-3.528, 4.108, 19.505], [-6.324, 8.032, 19.508], [3.416, 6.056, 19.503], [0.63, 7.054, 20.82], [-6.332, 5.082, 20.796], [-9.115, 9.0, 20.813], [-3.306, 7.213, 20.781], [-10.26, 5.231, 20.781], [-0.498, 3.256, 20.789], [-3.539, 4.082, 22.1], [-6.328, 8.032, 22.091], [3.407, 6.055, 22.1], [-1.362, 5.615, 22.84], [-4.17, 9.552, 22.807], [-11.109, 7.589, 22.849], [-5.556, 2.668, 24.109], [-8.343, 6.598, 24.158], [1.4, 4.626, 24.135], [-1.623, 2.506, 24.153], [-4.386, 6.434, 24.099], [-7.196, 10.402, 24.108], [-1.357, 5.626, 25.427], [-4.182, 9.54, 25.392], [-11.095, 7.622, 25.503], [-3.568, 4.08, 26.176], [-6.313, 8.03, 26.053], [3.434, 6.079, 26.119], [0.514, 7.06, 27.67], [-6.368, 5.062, 27.395], [-9.024, 9.075, 27.576], [-3.258, 7.161, 27.484], [-10.261, 5.176, 27.583], [-0.554, 3.368, 27.566]]}}], "notes_on_the_results": {"notes": ["the chemical potentials given are in the middle of the range that the two crystals allow; the search could add or remove atoms at those, as if from a reservoir, and the interface energy includes what that gained; had the two crystals been their only source, with pure elements left over, the same cells would give about 0.3 J/m², or less if those elements reacted in turn", "at electron barriers under 0.09 eV the Fermi level is inside r²SCAN's own conduction band, whose electrons may hold the barrier up", "in all of its cells the two crystals have mixed, so the interface isn't abrupt: the barrier there is that of the mixed layer found, and not of the contact's own crystal and face, and the interface energy includes the heat of that reaction, as far as this thin cell and short search let it go"]}, "run_times": ["structure search with the learned potential PET-MAD, 3 runs (114 to 161 atoms): 597 to 1,057 s each on 16 vCPUs (AMD EPYC).", "r²SCAN relaxation in our DFT code, 3 runs (114 to 161 atoms): 140 to 314 s each on 16 vCPUs (AMD EPYC).", "r²SCAN single point in our DFT code (152 atoms): 987 s on 16 vCPUs (AMD EPYC).", "r²SCAN single point in our DFT code (114 atoms): 216 s on 16 vCPUs (Intel Xeon).", "r²SCAN single point in our DFT code (161 atoms): 82 s on 60 vCPUs (AMD EPYC)."]}